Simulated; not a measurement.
{"formula": "Cu2Au7Ga2", "space_group": "C2/m", "property": "Bader charges", "method": {"name": "r²SCAN, with Bader's analysis of the density", "program": "our DFT code", "known_error": "In our tests on over 100 crystals, our DFT code's and VASP's mean charges of an element differed by 0.01 e in the median, and by about 0.3 e at most, in perchlorates, where our DFT code's match a calculation with all the electrons."}, "notes": ["Sites are numbered by element in the order of the structure's list, and are given only where an element's atoms differ by 0.05 e or more.", "A Bader charge is not an oxidation state: in a salt it's usually smaller, and in an alloy it also counts how the atoms share the space.", "Our own script averages the atoms' charges, and gives any maximum of the density on a bond between two like atoms of a non-metal or metalloid to those atoms.", "Electrons between the atoms, as in an electride, count as an atom's unless the density has a maximum there.", "The values leave out spin–orbit coupling."], "values": {"mean_charges_e": {"Cu": 0.25, "Au": -0.25, "Ga": 0.63}, "charges_of_unlike_sites_e": {"Au1": -0.18, "Au2": -0.24, "Au3": -0.27}, "mean_basin_volumes_Å3": {"Cu": 11.8, "Au": 19.2, "Ga": 13.1}}, "structure": {"cell": {"a": 7.801, "b": 8.527, "c": 5.862, "beta": 109.18}, "sites": [["Cu", "4g", 0, 0.2449, 0], ["Au", "2c", 0, 0, 0.5], ["Au", "4i", 0.3941, 0, 0.719], ["Au", "8j", 0.1733, 0.2852, 0.6872], ["Ga", "4i", 0.1811, 0, 0.9899]], "relaxed_in": "r²SCAN", "starting_structure": "a calculated one from the Alexandria database"}, "ground_state": {"method": "r²SCAN", "program": "our DFT code", "energy_above_hull_meV_per_atom": 85, "magnetic_order": "none"}, "run_times": {"this_property": ["Our DFT code, r²SCAN single point with Bader charges (11 atoms, 504 k-points): 16 s on 16 vCPUs (AMD EPYC)."]}}